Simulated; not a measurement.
{"formula": "LaTeF", "space_group": "P-6m2", "property": "Raman spectrum", "method": {"name": "harmonic modes at Γ, from force constants, Born charges and Raman tensors by perturbation theory in r²SCAN, with Placzek's formula for a powder's areas at 532 nm and 300 K, off resonance", "program": "The DFT code, with our own scripts for the modes, their symmetries and their areas", "known_error": "In our tests on 40 insulators, half of 110 measured Raman lines were met within 1.4%, and nine in ten within 7%; the line of largest area was the one that is measured strongest in 8 of 10 crystals (whose spectra we took from memory), and no efficiency was set against a measured one."}, "notes": ["Strongest means of largest area. Widths aren't calculated, and a narrow line may stand taller.", "Only a few kinds of bond are examined in naming a mode's motion, so it may also stretch others.", "Stability away from Γ wasn't calculated.", "The values leave out spin–orbit coupling.", "The remaining notes are on the crystal's structure and ground state.", "With spin–orbit coupling a gap in r²SCAN is usually too narrow, so it needn't be nearer the real one than the gap without."], "caution": "Some of these results are doubtful; see the notes after them.", "values": {"lines_allowed_by_symmetry": 2, "strongest_line_cm-1": 112, "strongest_line_percent_of_area": 100, "strongest_line_efficiency_1e-9_per_cm_per_sr": 710, "total_efficiency_1e-9_per_cm_per_sr": 710, "lines": [{"frequency_cm-1": 112, "symmetry": "E′", "area_percent_of_strongest": 100, "kinetic_energy_and_motion": "Te 54%, La 46%"}, {"frequency_cm-1": 251, "symmetry": "E′", "area_percent_of_strongest": "<1", "kinetic_energy_and_motion": "F 93%; stretches La–F"}], "optical_modes_by_where_symmetry_allows_them": {"infrared": "2A2″", "Raman and infrared": "2E′"}, "mean_electronic_permittivity": 7.06}, "structure": {"cell": {"a": 4.307, "c": 4.554}, "sites": [["La", "1a", 0, 0, 0], ["Te", "1d", "1/3", "2/3", 0.5], ["F", "1e", "2/3", "1/3", 0]], "relaxed_in": "r²SCAN", "starting_structure": "a calculated one from the Alexandria database"}, "ground_state": {"method": "r²SCAN", "program": "dft", "energy_above_hull_meV_per_atom": 0, "magnetic_order": "none"}, "notes_on_the_results": {"notes": ["With a least direct gap of only 1.06 eV in r²SCAN, the Raman strengths are rough, and in our test a gap of 1.2 eV gave ZnO the wrong strongest line. They grow fast as a gap narrows, so any error in the gap shows in them, and a laser of 2.33 eV that is near the real gap, or above it, gives other strengths, by resonance.", "Polar modes are given at their transverse frequencies, with only the Raman area that is scattered within about 15 cm⁻¹ of those. Their longitudinal and oblique waves scatter at other frequencies, up to 312 cm⁻¹, and are left out of the lines, the total and the shares.", "The remaining notes are on the crystal's structure and ground state.", "At its size, the gap in r²SCAN is typically 20 to 40% too narrow, by our tests, and can be under half the real one."]}, "run_times": {"this_property": ["r²SCAN DFPT Γ-point phonons, permittivity and Born charges with their ground state (3 atoms, 7×7×7 k-mesh, 11×11×11 k-mesh for the density and further k-points of its own for the field's response): 23 s on 4 vCPUs (AMD EPYC).", "r²SCAN DFPT Raman tensors and χ⁽²⁾ with their ground state (3 atoms, 180 k-points, 900-point k-mesh for the density and further k-points of its own for the field's response): 96 s on 16 vCPUs (Intel Xeon).", "Together these used 27 vCPU-minutes."]}}